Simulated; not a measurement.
{"formula": "ScPd6Zn5", "space_group": "Cmmm", "property": "optical response and colour of a metal", "method": {"name": "r²SCAN", "program": "dft", "known_error": "In our tests on 21 metals, its reflectance near 633 nm missed the measured one by 4 percentage points in the median, but by 19 to 28 in copper, TiN and AuAl₂, and in an earlier test by 38 in VN."}, "notes": ["The spectrum is that of independent particles, without local fields or spin–orbit coupling. The free electrons' damping isn't calculated, but taken as 0.1 eV. The transitions between bands are smeared by 0.1 eV, and their lifetimes, which would smooth peaks and dips, are left out.", "A reflectance is a flat surface's at normal incidence, and the colour is that of its mirror reflection in daylight. They and ε are means over polarisations. The film is free-standing and has that mean ε, and the sunlight is AM1.5G. The sphere is far smaller than the wavelength, and a value for a range is a mean over photon energy.", "The lowest plasmon is taken as the first energy at which ε₁ rises through zero with an ε₂ under 2, or under 5 if that zero is sharp. The strongest peak of energy loss can lie far higher. Over 8 eV ε₁ often grazes zero, so the plasmon can be many eV wide, and another zero could have counted. Its energy hasn't been tested against measurement."], "values": {"unscreened_plasma_energy_of_free_electrons_eV": 5.18, "least_unscreened_plasma_energy_over_polarisations_eV": 4.03, "polarisation_of_plasmon_and_onset": "along c", "lowest_plasmon_eV": 11.48, "interband_onset_eV": null, "reflectance_percent": {"450 nm": 50, "550 nm": 51, "633 nm": 56, "650 nm": 58}, "permittivity_at_633_nm": {"ε1": -3.7, "ε2": 16}, "interband_ε2": {"0.5 eV": 53, "0.75 eV": 35, "1 eV": 24, "1.25 eV": 24, "1.5 eV": 21, "2 eV": 15, "3 eV": 13, "5 eV": 6.9}, "plasmonic_quality_−ε1/ε2_at_633_nm": 0.24, "colour_CIELAB": {"L*": 77, "a*": 3, "b*": 2, "C*": 4}, "sunlight_absorbed_by_an_opaque_piece_percent": 38, "daylight_through_a_10_nm_film_percent": 29, "width_of_hyperbolic_range_eV": 0.0, "absorption_of_a_small_sphere_in_water_um2_per_um3": {"400 to 700 nm": 18, "700 to 1350 nm": 5.3}, "mean_interband_ε2_from_800_to_2500_nm": 29}, "structure": {"cell": {"a": 4.081, "b": 12.284, "c": 6.936}, "sites": [["Sc", "2a", 0, 0, 0], ["Pd", "4l", 0, 0.5, 0.2569], ["Pd", "8n", 0, 0.1687, 0.2573], ["Zn", "2d", 0, 0, 0.5], ["Zn", "4i", 0, 0.3287, 0], ["Zn", "4j", 0, 0.3359, 0.5]], "relaxed_in": "r²SCAN", "starting_structure": "a calculated one from the Alexandria database"}, "ground_state": {"method": "r²SCAN", "program": "dft", "energy_above_hull_meV_per_atom": 6, "magnetic_order": "none"}, "notes_on_the_results": {"notes": ["The free electrons' plasma energy is 5.18 eV (4.5 along a, 4.0 along b and 6.6 along c). The plasmon is given for light polarised along c, where the crystal conducts best. With the transitions between bands, the lowest plasmon lies at 11.48 eV, where that polarisation's ε₁ rises through zero and ε₂, with the free electrons' part, is 1.8.", "For light polarised along c, the ε₂ of the transitions between bands is already over 1 at 0.3 eV, the lowest energy that is looked at, so no onset is given. A clear window, in which it stays under 1 just above the plasmon, is looked for only where the plasmon lies under 5 eV.", "At 633 nm, depending on the polarisation, it reflects 54% along a, 56% along b and 57% along c, a contrast of 4 points by the unrounded values.", "The absorption of a small sphere of it in water has no strong, clear peak between 0.5 and 5 eV, but rises to 67 μm² per μm³ by 5 eV. The sphere's plasmon needs ε₁ near −3.5 and a small ε₂.", "From 2.48 eV to 2.80 eV, ε₁ is negative for one polarisation and positive for another, and that is the widest of several such stretches. But to count as hyperbolic it has to be larger in size than ε₂ in both, and no such range is 0.05 eV wide. Within that stretch it comes nearest at 2.64 eV, where ε is 1.3 + 13i along a, −0.40 + 15i along b and −2.5 + 15i along c."]}, "run_times": {"this_property": ["r²SCAN single point with independent-particle optics (12 atoms, 384 k-points, 181 bands, k·p interpolation between the k-points): 4.6 min on 4 vCPUs (AMD EPYC)."]}}